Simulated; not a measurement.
{"formula": "Y2RhAl8", "space_group": "P4/mmm", "property": "Bader charges", "method": {"name": "r²SCAN, with Bader's analysis of the density", "program": "our DFT code", "known_error": "In our tests on over 100 crystals, our DFT code's and VASP's mean charges of an element differed by 0.01 e in the median, and by about 0.3 e at most, in perchlorates, where our DFT code's match a calculation with all the electrons."}, "notes": ["Sites are numbered by element in the order of the structure's list, and are given only where an element's atoms differ by 0.05 e or more.", "A Bader charge is not an oxidation state: in a salt it's usually smaller, and in an alloy it also counts how the atoms share the space.", "Our own script averages the atoms' charges, and gives any maximum of the density on a bond between two like atoms of a non-metal or metalloid to those atoms.", "Electrons between the atoms, as in an electride, count as an atom's unless the density has a maximum there."], "structure": {"cell": {"a": 4.259, "c": 11.156}, "sites": [["Y", "2g", 0, 0, 0.3097], ["Rh", "1a", 0, 0, 0], ["Al", "2e", 0, 0.5, 0.5], ["Al", "2h", 0.5, 0.5, 0.3049], ["Al", "4i", 0, 0.5, 0.1207]], "relaxed_in": "r²SCAN", "starting_structure": "a calculated one from the Alexandria database"}, "values": {"mean_charges_e": {"Y": 1.3, "Rh": -4.41, "Al": 0.23}, "charges_of_unlike_sites_e": {"Al1": -0.43, "Al2": -0.53, "Al3": 0.94}, "mean_basin_volumes_Å3": {"Y": 15.5, "Rh": 36.8, "Al": 16.8}}, "ground_state": {"method": "r²SCAN", "program": "our DFT code", "energy_above_hull_meV_per_atom": 24, "magnetic_order": "none"}, "run_times": {"this_property": ["Our DFT code, r²SCAN single point with Bader charges (11 atoms, 432 k-points): 20 s on 4 vCPUs (AMD EPYC)."]}}